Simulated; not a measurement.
{"fragment": "Ni(PF3)", "formula": "NiPF3", "face": "NiAl(110)", "about": "Part of a network of reactions for the thermal atomic layer deposition of NiAl on itself. The slab was cut from the crystal at rev-vdW-DF2's lattice (a = 2.881 Å), and is 6.2 Å thick, with its lowest 50% of atoms held and Al and Ni outermost. In rev-vdW-DF2 it had the lowest surface energy of 8 endings of 5 low-index faces that aren't polar, each in its smallest cell, at chemical potentials midway between those of the film's equilibria with its two neighbouring solids. In rev-vdW-DF2's tests of this slab with Cl, CO and an adatom, a finer k-mesh than the energies' moved an energy of adsorption by up to 0.02 eV (1.2%), a wider cell (where the site was the same) by 0.01 eV (1.1%), and more held layers by 0.04 eV (2.9%), where the percentages are of those energies' mean size.", "method": "Plane-wave PAW DFT. rev-vdW-DF2 made the structures and vibrations, from starts that learned potentials proposed, and r²SCAN+rVV10, optB88-vdW and RPBE are single points on those structures. optB88-vdW is close kin to rev-vdW-DF2, so their agreement shows little, and RPBE has no dispersion, so it binds large fragments too weakly. A star marks what is adsorbed. Each fragment is alone in its cell on a clean face, where a film that grows is crowded and rough. Energies are electronic, with no zero-point energy unless they say so. The slab is Al32Ni32, with its lowest 32 atoms held, in a cell of 0.94 nm² by 25 Å, with a dipole correction. Its k-mesh is 2×2 shifted for structures and 3×3 for energies, which are extrapolated from a Gaussian smearing of 0.2 eV. Each energy had a search for lower electronic states. rev-vdW-DF2's also tested for a magnet, and the other methods have spin only where it found one. Free molecules and solids were relaxed in rev-vdW-DF2 too, in cells and meshes of their own, and each method has one cutoff for them and the slab. Atoms count as bonded within 1.22 times the sum of their covalent radii plus 0.1 Å, and hollows of different stacking aren't told apart. Wavenumbers are with the slab held still, so by the reduced mass the stretch of a bond to one of its atoms is too low, by up to about half where that atom is much the lighter.", "search": "The learned potential PET-MAD relaxed 112 starts, which were made by docking it at random sites. It then tried 96 changes to the lowest. Another learned potential relaxed 144 more starts. DFT relaxed 5 of the proposed structures.", "known_errors": ["Against 9 binding energies of H, O and small molecules on Ru, Rh and Ir, derived from measurements, the mean absolute error was 0.33 eV (29% of the mean size) in rev-vdW-DF2, 0.49 (43%) in r²SCAN+rVV10, 0.33 (29%) in optB88-vdW and 0.29 (25%) in RPBE. In rev-vdW-DF2, all of them were too strong. RPBE's error is mostly that of NH₃ and two alkanes, which it binds too weakly or not at all. In rev-vdW-DF2, 7 differences between them of over 0.2 eV (0.61 on average) were 25% off, and 100% had the right sign. So rev-vdW-DF2 missed our pass mark (0.2 eV and 25%, with differences under 50% off and 85% right in sign). Trends between faces are barely tested. No measured case had a halogen, a precursor or a large ligand, or was on Mo or a compound.", "In all 26 whole reactions that were checked against tabulated enthalpies (of metal halides, carbonyls and RuO₄), all four methods put the way from the gaseous precursor to the film too far uphill, by a mean 1.6 to 1.9 eV a molecule (47% to 57% of the mean size). Their spread doesn't show this error, and how it's shared among the steps is unknown.", "A random 75 early fragments were searched again, about three times as hard and from another seed. In rev-vdW-DF2 that found a state over 0.1 eV lower (3% of a mean formation energy) in 6 of them, by at most 0.8 eV. The larger ones among them had had about 50 to 65 starts on PET-MAD, where later ones have 112."], "first_starts_that_became_something_else_on_PET-MAD": {"Ni(PF2)* + F*": 14, "Ni(PF)* + 2 F*": 11, "Ni(PF2)F*": 3, "NiP* + 3 F*": 2}, "formation_energy_eV": {"reaction": "Ni(solid) + 3 HF(g) + PH3(g) → Ni(PF3)* + 3 H2(g)", "rev-vdW-DF2": -1.84, "r²SCAN+rVV10": -1.91, "optB88-vdW": -2.04, "RPBE": -1.14, "range": "0.90 eV, 52% of their mean size (0.20 eV without RPBE)", "signs": "agree"}, "in_rev-vdW-DF2": {"bonded": "Ni to 2 Al and 2 Ni", "bonds_to_the_slab_Å": {"Ni1–Ni(s)": [2.3, 2.4], "Ni1–Al(s)": [2.5, 2.51]}, "own_bonds_Å": {"Ni1–P3": 2.06, "F2–P3": 1.58, "P3–F4": 1.59, "P3–F5": 1.59}, "bader_charge_e": -0.53, "bader_charges_e": {"Ni1": -0.46, "F2": -0.79, "P3": 2.33, "F4": -0.81, "F5": -0.8}, "work_function_eV": {"clean": 4.89, "with_it": 5.15}, "d_band_centre_of_the_bonded_atoms_when_clean_eV": -1.53, "largest_move_of_a_slab_atom_Å": 0.19, "wavenumbers_cm-1": "21 32 33 99 101 119 193 197 305 338 338 488 796 802 817", "poses_and_their_eV_above_it_on_the_structures_mesh": [["Ni to 2 Al and 2 Ni", 0.0], ["Ni to 2 Al and 1 Ni", 0.04]], "structure_Å": "Ni1 0.00 0.00 1.54; F2 0.43 0.54 4.65; P3 0.75 1.02 3.17; F4 2.32 1.17 3.35; F5 0.38 2.55 3.37; Al(s) -1.59 1.24 0.04; Al(s) 1.69 -1.08 0.04; Ni(s) 0.99 1.41 -0.13; Ni(s) -0.88 -1.23 -0.20"}, "run_times": ["a search for a fragment's poses with the learned potential PET-MAD (69 atoms): 589 s on 16 vCPUs (AMD EPYC).", "relaxations with a learned potential, and not DFT (69 atoms): 19 s on one shared H100.", "rev-vdW-DF2 relaxation of a slab, 6 runs (64 to 69 atoms): 23 to 197 s each on 16 vCPUs (AMD EPYC).", "rev-vdW-DF2 single point on a slab, with a search for lower electronic states, 4 runs (64 to 69 atoms): 12 to 263 s each on 16 vCPUs (AMD EPYC).", "r²SCAN+rVV10 single point on a slab, with a search for lower electronic states, 2 runs (64 to 69 atoms): 68 to 179 s each on 16 vCPUs (AMD EPYC).", "optB88-vdW single point on a slab, with a search for lower electronic states, 2 runs (64 to 69 atoms): 25 to 43 s each on 16 vCPUs (AMD EPYC).", "RPBE single point on a slab, with a search for lower electronic states, 2 runs (64 to 69 atoms): 17 to 39 s each on 16 vCPUs (AMD EPYC).", "rev-vdW-DF2 force constants of an adsorbate by finite differences in the DFT code (69 atoms): 365 s on 16 vCPUs (AMD EPYC)."]}